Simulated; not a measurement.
{"material": "amorphous Sc₀.₆B₀.₄O₁.₅ on GaN", "family": "amorphous insulators on GaN and silicon carbide", "design": {"channel": "GaN", "host": "Sc", "guest": "B", "share": 0.4, "nitrogen": 0}, "what": "one cell of amorphous Sc₀.₆B₀.₄O₁.₅", "formula": "Sc28B18O69", "method": "Quenched from the melt with the learned potential PET-MAD, which also gave the vibrations, and relaxed with its cell in r²SCAN (our DFT code). The gap with vibrations is from one snapshot, so its difference from the gap at rest is noisy. A gap is at Γ. It passes over one filled level for every 20 anions, and up to as many empty ones that are spread over fewer than ten atoms. The optical permittivity is from r²SCAN in VASP.", "check_against_measurements": {"summary": "Barriers for holes were compared with 18 photoemission values from three groups, mostly of simple oxides on GaN. A change of insulator within one group's values was 0.63 eV off, against 1.03 eV for predicting no change, but among the metal oxides alone it was hardly better than predicting no change. Barriers for electrons failed the same check (1.6 eV off, no better than no change), and oxynitrides, the interface's own dipole and the other properties are unchecked.", "properties": {"barrier for holes": {"bar": "missed, with an error in a change of 0.63 eV, where 0.5 was allowed and predicting no change gives 1.03", "least_change_taken_as_resolved": "0.65 eV"}}, "failed": {"barrier for electrons": "an error in a change of 1.63 eV, against a bar of 0.50 and 1.60 for predicting no change"}}, "known_limit": "Against 12 measured cases on GaN and SiC, ten of this method's conduction edges were within about 0.8 eV, as often high as low. MgO's was about 3 eV too low, and that of an oxide of Al and Ti 1.5 eV too high. So a change in the barrier for electrons between insulators was no better than predicting none.", "caveats": ["By our own rule, a cell is partly crystallised if its cations' strongest Bragg peak is over half a perfect crystal's. Glassy ones have 0.15 to 0.4 of it, and some lie between.", "The hybrid's gaps of these glasses can miss those of real films by about 2 eV either way. Silica's is 9.9 eV against a measured 8.9 (Afanas'ev and Stesmans, 2000), and MgO's barriers on GaN are 2.3 eV for holes and 0.1 for electrons, against a measured 1.2 and 2.8 (Supardan and colleagues, 2019)."], "quench_ps": 14.4, "partly_crystallised": false, "density_g_cm3": 2.568, "optical_permittivity_zz": 2.94, "gap_ev": {"r2scan": 4.74, "hse06": 6.075, "dielectric_dependent_pbe0": 7.573, "dielectric_dependent_pbe0_with_vibrations": 7.17}, "cations": {"B": {"anions_around": 3.111, "median_bond_angstrom": 1.386}, "Sc": {"anions_around": 5.893, "median_bond_angstrom": 2.114}}, "largest_force_left_ev_angstrom": 0.028, "structure_from_learned_potential": {"lattice_angstrom": [[11.848, 0.0, 0.0], [0.0, 11.848, 0.0], [0.0, 0.0, 11.848]], "sites_fractional": [["O", 0.0159, 0.7153, 0.5177], ["O", 0.7872, 0.5755, 0.7596], ["O", 0.663, 0.6893, 0.3811], ["O", 0.3225, 0.612, 0.8284], ["B", 0.0163, 0.1155, 0.6999], ["O", 0.5997, 0.7624, 0.5835], ["O", 0.4649, 0.3053, 0.9318], ["B", 0.1643, 0.0355, 0.5688], ["Sc", 0.9335, 0.4935, 0.2512], ["B", 0.9733, 0.6018, 0.5075], ["O", 0.3669, 0.8052, 0.4656], ["B", 0.5853, 0.627, 0.3206], ["Sc", 0.1769, 0.9833, 0.2994], ["O", 0.7917, 0.1418, 0.8642], ["B", 0.1774, 0.5744, 0.4973], ["O", 0.3224, 0.1253, 0.9832], ["B", 0.1325, 0.3588, 0.8331], ["Sc", 0.0503, 0.3512, 0.0684], ["Sc", 0.899, 0.0039, 0.8552], ["B", 0.8544, 0.5219, 0.6827], ["O", 0.9032, 0.4188, 0.6899], ["O", 0.8738, 0.5821, 0.5815], ["O", 0.6964, 0.1951, 0.0375], ["O", 0.8573, 0.8316, 0.4154], ["Sc", 0.8001, 0.7565, 0.8052], ["Sc", 0.3088, 0.3295, 0.0258], ["O", 0.9369, 0.2308, 0.0889], ["O", 0.2067, 0.5803, 0.3861], ["O", 0.6266, 0.7875, 0.7833], ["O", 0.4756, 0.6658, 0.3339], ["O", 0.4353, 0.9519, 0.8623], ["B", 0.3906, 0.9886, 0.7598], ["O", 0.5645, 0.4742, 0.871], ["Sc", 0.3073, 0.7198, 0.3303], ["Sc", 0.9961, 0.7397, 0.3417], ["O", 0.0417, 0.63, 0.1971], ["Sc", 0.3292, 0.6215, 0.009], ["Sc", 0.1508, 0.7789, 0.1384], ["O", 0.4649, 0.7085, 0.9252], ["O", 0.8833, 0.8191, 0.2233], ["O", 0.9302, 0.99, 0.0226], ["O", 0.1463, 0.281, 0.4764], ["O", 0.6784, 0.4676, 0.0801], ["O", 0.5393, 0.8886, 0.2572], ["B", 0.5621, 0.7554, 0.6948], ["Sc", 0.7745, 0.7204, 0.5195], ["O", 0.4557, 0.7086, 0.7157], ["O", 0.8219, 0.6708, 0.9665], ["O", 0.0325, 0.364, 0.8896], ["O", 0.1473, 0.9226, 0.5658], ["Sc", 0.8512, 0.842, 0.0488], ["Sc", 0.464, 0.1398, 0.8983], ["Sc", 0.9792, 0.6118, 0.0097], ["Sc", 0.1119, 0.8025, 0.8822], ["O", 0.2965, 0.3443, 0.2102], ["Sc", 0.1768, 0.5895, 0.7445], ["O", 0.7962, 0.373, 0.9091], ["O", 0.0704, 0.5218, 0.5301], ["O", 0.0809, 0.6219, 0.8778], ["O", 0.2454, 0.7789, 0.9973], ["B", 0.4209, 0.6774, 0.8244], ["B", 0.7039, 0.1337, 0.943], ["O", 0.6072, 0.5407, 0.2506], ["B", 0.2248, 0.2548, 0.2175], ["O", 0.8313, 0.8023, 0.6457], ["O", 0.4563, 0.9119, 0.0753], ["O", 0.7639, 0.8913, 0.9061], ["O", 0.9266, 0.5901, 0.394], ["O", 0.2187, 0.2958, 0.8773], ["O", 0.1461, 0.4115, 0.7291], ["O", 0.2779, 0.6476, 0.1751], ["O", 0.0184, 0.7778, 0.0334], ["O", 0.0297, 0.0388, 0.2804], ["Sc", 0.9982, 0.8489, 0.646], ["Sc", 0.2756, 0.8047, 0.6093], ["Sc", 0.898, 0.281, 0.8137], ["Sc", 0.7177, 0.5171, 0.9172], ["O", 0.9237, 0.4671, 0.0798], ["O", 0.194, 0.4652, 0.0505], ["B", 0.1882, 0.193, 0.4235], ["Sc", 0.7931, 0.3248, 0.0751], ["O", 0.0246, 0.1362, 0.8258], ["B", 0.4893, 0.4209, 0.9356], ["O", 0.167, 0.223, 0.1218], ["B", 0.649, 0.893, 0.2117], ["O", 0.7734, 0.4193, 0.2445], ["O", 0.9693, 0.2191, 0.6558], ["O", 0.3434, 0.8718, 0.2385], ["B", 0.821, 0.8605, 0.3104], ["Sc", 0.025, 0.0846, 0.1238], ["O", 0.416, 0.4729, 0.0116], ["B", 0.6872, 0.4783, 0.194], ["O", 0.1858, 0.9631, 0.8763], ["O", 0.0644, 0.3971, 0.244], ["Sc", 0.2059, 0.1213, 0.8331], ["O", 0.1706, 0.9634, 0.1266], ["O", 0.9583, 0.8387, 0.8163], ["O", 0.1484, 0.8112, 0.3143], ["O", 0.722, 0.9192, 0.2988], ["Sc", 0.5272, 0.7999, 0.4309], ["O", 0.6141, 0.06, 0.9183], ["O", 0.9557, 0.0145, 0.6805], ["O", 0.2019, 0.0825, 0.4677], ["Sc", 0.0502, 0.3529, 0.5962], ["Sc", 0.197, 0.498, 0.2218], ["B", 0.443, 0.8905, 0.1861], ["O", 0.2231, 0.1825, 0.3107], ["O", 0.2418, 0.6177, 0.5803], ["O", 0.3685, 0.1051, 0.7576], ["Sc", 0.2975, 0.9511, 0.0048], ["O", 0.1493, 0.7617, 0.719], ["O", 0.1409, 0.1048, 0.66], ["O", 0.6772, 0.8673, 0.1058], ["O", 0.3691, 0.923, 0.6715], ["Sc", 0.5856, 0.8847, 0.9376]]}, "structure_after_r2scan": {"lattice_angstrom": [[11.826, -0.276, 0.329], [-0.276, 11.504, -0.197], [0.329, -0.197, 12.174]], "sites_fractional": [["O", 0.0214, 0.7179, 0.5175], ["O", 0.7828, 0.5673, 0.7589], ["O", 0.6509, 0.6562, 0.3987], ["O", 0.3239, 0.6085, 0.8355], ["B", 0.0284, 0.1167, 0.7074], ["O", 0.6023, 0.7668, 0.5837], ["O", 0.4654, 0.3035, 0.9362], ["B", 0.1714, 0.0418, 0.5681], ["Sc", 0.9285, 0.498, 0.2548], ["B", 0.9756, 0.5981, 0.5088], ["O", 0.38, 0.8175, 0.4591], ["B", 0.5768, 0.6176, 0.3209], ["Sc", 0.1738, 0.9943, 0.2879], ["O", 0.804, 0.1427, 0.8696], ["B", 0.1828, 0.5808, 0.4912], ["O", 0.3148, 0.13, 0.9852], ["B", 0.1398, 0.3666, 0.8399], ["Sc", 0.054, 0.3538, 0.0746], ["Sc", 0.9066, 0.9987, 0.8651], ["B", 0.8584, 0.5171, 0.6859], ["O", 0.9145, 0.4189, 0.6982], ["O", 0.8785, 0.5739, 0.5871], ["O", 0.6872, 0.2021, 0.0284], ["O", 0.8418, 0.8182, 0.4135], ["Sc", 0.7938, 0.7541, 0.7999], ["Sc", 0.3088, 0.3277, 0.0305], ["O", 0.934, 0.2279, 0.0824], ["O", 0.2156, 0.5966, 0.3839], ["O", 0.6284, 0.7969, 0.7773], ["O", 0.4824, 0.684, 0.317], ["O", 0.4313, 0.9482, 0.8633], ["B", 0.3992, 0.9884, 0.7636], ["O", 0.5567, 0.4756, 0.86], ["Sc", 0.312, 0.7489, 0.3202], ["Sc", 0.9969, 0.7445, 0.3529], ["O", 0.0487, 0.632, 0.2254], ["Sc", 0.3214, 0.6199, 0.0119], ["Sc", 0.1302, 0.7683, 0.1359], ["O", 0.4664, 0.7172, 0.9241], ["O", 0.8752, 0.8021, 0.2228], ["O", 0.9376, 0.9705, 0.0229], ["O", 0.1571, 0.2924, 0.4778], ["O", 0.6722, 0.4639, 0.0769], ["O", 0.5322, 0.9176, 0.2471], ["B", 0.5636, 0.7606, 0.693], ["Sc", 0.7717, 0.704, 0.5244], ["O", 0.4581, 0.7069, 0.7196], ["O", 0.805, 0.6607, 0.9548], ["O", 0.039, 0.3827, 0.8987], ["O", 0.1588, 0.9245, 0.5683], ["Sc", 0.846, 0.8192, 0.048], ["Sc", 0.4681, 0.134, 0.9092], ["Sc", 0.9546, 0.5726, 0.9585], ["Sc", 0.1062, 0.7925, 0.8825], ["O", 0.292, 0.3557, 0.2101], ["Sc", 0.1947, 0.5905, 0.7355], ["O", 0.8165, 0.3925, 0.915], ["O", 0.074, 0.522, 0.5229], ["O", 0.0749, 0.6128, 0.849], ["O", 0.2324, 0.7726, 0.995], ["B", 0.4228, 0.6789, 0.8273], ["B", 0.7059, 0.1343, 0.9382], ["O", 0.5904, 0.5285, 0.2472], ["B", 0.2203, 0.2611, 0.2203], ["O", 0.8374, 0.7935, 0.6442], ["O", 0.4529, 0.9365, 0.0713], ["O", 0.7647, 0.8861, 0.9126], ["O", 0.92, 0.5866, 0.4043], ["O", 0.2196, 0.3045, 0.8863], ["O", 0.1568, 0.4059, 0.7331], ["O", 0.2774, 0.6655, 0.1734], ["O", 0.0049, 0.7355, 0.0273], ["O", 0.0219, 0.0424, 0.277], ["Sc", 0.0082, 0.842, 0.6524], ["Sc", 0.2855, 0.8133, 0.6027], ["Sc", 0.9105, 0.2844, 0.8186], ["Sc", 0.7051, 0.5138, 0.9161], ["O", 0.9312, 0.4708, 0.0879], ["O", 0.1974, 0.4752, 0.0568], ["B", 0.191, 0.1993, 0.4229], ["Sc", 0.7958, 0.3293, 0.0743], ["O", 0.0348, 0.144, 0.8294], ["B", 0.485, 0.4229, 0.9324], ["O", 0.1622, 0.2233, 0.1292], ["B", 0.637, 0.8811, 0.2091], ["O", 0.7628, 0.4204, 0.2348], ["O", 0.9789, 0.2166, 0.6645], ["O", 0.3381, 0.9137, 0.2386], ["B", 0.8062, 0.8317, 0.3101], ["Sc", 0.0201, 0.0802, 0.1255], ["O", 0.4156, 0.4774, 0.0111], ["B", 0.6752, 0.4729, 0.1888], ["O", 0.182, 0.9626, 0.8797], ["O", 0.0568, 0.3995, 0.2448], ["Sc", 0.2134, 0.1239, 0.8355], ["O", 0.1572, 0.9567, 0.1217], ["O", 0.9574, 0.828, 0.8174], ["O", 0.1481, 0.8223, 0.3126], ["O", 0.6974, 0.871, 0.3045], ["Sc", 0.5435, 0.8023, 0.4299], ["O", 0.6191, 0.0559, 0.9076], ["O", 0.9686, 0.0088, 0.693], ["O", 0.1985, 0.0874, 0.4645], ["Sc", 0.0606, 0.3551, 0.6026], ["Sc", 0.1913, 0.5122, 0.2285], ["B", 0.4397, 0.9251, 0.1817], ["O", 0.2202, 0.1883, 0.3098], ["O", 0.2486, 0.6188, 0.5734], ["O", 0.38, 0.108, 0.7685], ["Sc", 0.2885, 0.9492, 0.0039], ["O", 0.1625, 0.7656, 0.7197], ["O", 0.1537, 0.1122, 0.6615], ["O", 0.6717, 0.8527, 0.1067], ["O", 0.3876, 0.9252, 0.6713], ["Sc", 0.583, 0.88, 0.9366]]}, "run_times": ["r²SCAN and HSE06 on the channel's crystal in our DFT code (4 atoms): 11 s on 16 vCPUs (Intel Xeon).", "melt, quench and vibrations of the glass with PET-MAD, 6 runs (115 atoms): 1,455 to 3,035 s each on 4 vCPUs (AMD EPYC, Intel Xeon).", "r²SCAN relaxation of the glass in our DFT code, 6 runs (115 atoms): 181 to 1,124 s each on 16 vCPUs (AMD EPYC, Intel Xeon).", "levels of the glass in our DFT code, once with HSE06 and twice with dielectric-dependent PBE0, 6 runs (115 atoms): 339 to 747 s each on 16 vCPUs (AMD EPYC, Intel Xeon).", "melt and quench of the insulator on the channel with PET-MAD, 10 runs (302 atoms): 718 to 1,752 s each on 16 vCPUs (AMD EPYC, Intel Xeon).", "r²SCAN relaxation of the stack in our DFT code, 10 runs (392 atoms): 630 to 1,550 s each on 16 vCPUs (Intel Xeon)."]}